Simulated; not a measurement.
{"formula": "MgCdGe2As4", "space_group": "I-4", "property": "lattice thermal conductivity", "of": {"temperature_K": 300}, "method": {"name": "the phonons' Boltzmann equation with three-phonon, four-phonon and isotope scattering, and wave-like tunnelling between branches, on forces from r²SCAN+rVV10", "program": "The DFT code, phono3py 4.13 and FourPhonon 1.3, with our own scripts for the force constants", "known_error": "In our test of r²SCAN near 300 K on 44 crystals that are bonded in three dimensions, it lay typically 13% above single crystals' measured values and 50% above polycrystals', and one in ten was off by a factor of 2."}, "notes": ["Mg and Cd are ordered here on sites with like surroundings, over which a real sample may mix them at random. The conductivity is the ordered model's. Scattering by disorder is left out, so the disordered alloy's may be several times lower, above all where it mixes unlike masses.", "The conductivity is a mean over directions, for the perfect lattice as it is at 0 K, whether or not that survives to this temperature.", "The force constants were fitted to the forces in 178 randomly displaced supercells, with Born charges found by perturbation theory with r²SCAN.", "The strongest bonds set the cubic forces' share, which says little of a loosely held atom.", "The carriers' medians are weighted by the heat that each mode carries, and that of the free path needn't be the product of the other two. These medians follow whichever modes still carry the heat, so more scattering can raise them.", "Branches are counted from the lowest at each wavevector.", "The phonons' mesh has 1,210 wavevectors, and a listed mode's share of the heat is that of all its equivalent wavevectors together. The modes nearest Γ also stand for the longer waves that the mesh misses, so their shares, and those of the lowest frequencies, depend on the mesh.", "Tunnelling between branches is in the conductivity, and is left out of the shares of the heat and of the medians.", "The grains' walls are taken to scatter every phonon. The values by axis within one grain have the bulk crystal's tunnelling.", "An element's sites are numbered in the order in which the structure lists them.", "Wavevectors q are in the reciprocal axes of the conventional cell."], "caution": "The crystal's structure or ground state is in some doubt; see the notes after the results.", "values": {"conductivity_W_per_m_K": 8.4, "conductivity_by_axis_W_per_m_K": {"a": 8.6, "b": 8.6, "c": 8.0}, "isotopically_pure_conductivity_W_per_m_K": 8.6, "conductivity_in_100_nm_grains_W_per_m_K": 3.7, "conductivity_by_axis_within_one_100_nm_grain_W_per_m_K": {"a": 3.9, "b": 3.9, "c": 3.2}, "frequency_below_which_heat_is_carried_in_100_nm_grains_cm-1": {"50%": 54, "90%": 135}, "percent_of_heat_by_the_lowest_three_branches_in_100_nm_grains": 53, "lattice_thermal_diffusivity_mm2_per_s": 5.4, "isochoric_heat_capacity_MJ_per_m3_K": 1.56, "heat_carriers": {"median_free_path_nm": 210, "median_speed_km_per_s": 2.2, "median_lifetime_ps": 78, "percent_of_heat_capacity_that_carries_half_the_heat": 0.56}, "frequency_below_which_heat_is_carried_cm-1": {"50%": 33, "90%": 96}, "percent_of_heat_by_frequency_cm-1": {"0 to 20": 17, "20 to 40": 46, "40 to 60": 15, "60 to 80": 8, "80 to 100": 5, "100 to 120": 3, "120 to 140": 2, "over 140": 4}, "percent_of_heat_by_branch": {"1": 28, "2": 31, "3": 18, "4": 3, "5": 3, "6": 3, "7 to 24": 14}, "modes_that_carry_the_most_heat": [{"branch": 3, "at": "q = (1/11, 0, 0)", "equivalent_wavevectors": 4, "frequency_cm-1": 22, "speed_km_per_s": 4.3, "lifetime_ps": 180, "percent_of_heat": 4.7}, {"branch": 2, "at": "q = (1/11, 0, 0)", "equivalent_wavevectors": 4, "frequency_cm-1": 14, "speed_km_per_s": 2.7, "lifetime_ps": 380, "percent_of_heat": 4.1}, {"branch": 3, "at": "q = (1/11, 0, 1/5)", "equivalent_wavevectors": 8, "frequency_cm-1": 36, "speed_km_per_s": 4.2, "lifetime_ps": 78, "percent_of_heat": 3.8}, {"branch": 2, "at": "q = (1/11, 0, 1/5)", "equivalent_wavevectors": 8, "frequency_cm-1": 22, "speed_km_per_s": 2.7, "lifetime_ps": 170, "percent_of_heat": 3.4}, {"branch": 1, "at": "q = (1/11, 0, 0)", "equivalent_wavevectors": 4, "frequency_cm-1": 13, "speed_km_per_s": 2.5, "lifetime_ps": 310, "percent_of_heat": 2.7}, {"branch": 2, "at": "q = (1/11, 1/11, 1/5)", "equivalent_wavevectors": 8, "frequency_cm-1": 21, "speed_km_per_s": 2.2, "lifetime_ps": 220, "percent_of_heat": 2.5}, {"branch": 1, "at": "q = (1/11, 0, 1/5)", "equivalent_wavevectors": 8, "frequency_cm-1": 15, "speed_km_per_s": 1.8, "lifetime_ps": 260, "percent_of_heat": 2.5}, {"branch": 2, "at": "q = (1/11, 1/11, 0)", "equivalent_wavevectors": 4, "frequency_cm-1": 21, "speed_km_per_s": 2.8, "lifetime_ps": 220, "percent_of_heat": 2.1}], "heat_capacity_weighted_anharmonic_linewidth_percent_of_frequency": 0.87, "cubic_forces_at_classical_thermal_displacements_percent_of_harmonic": 18, "four_phonon_percent_of_heat_carrying_phonons_scattering": 12, "tunnelling_percent_of_conductivity": 1}, "structure": {"cell": {"a": 5.949, "c": 11.142}, "sites": [["Mg", "2a", 0, 0, 0], ["Cd", "2c", 0, 0.5, 0.25], ["Ge", "2b", 0, 0, 0.5], ["Ge", "2d", 0, 0.5, 0.75], ["As", "8g", 0.2232, 0.2532, 0.6232]], "relaxed_in": "r²SCAN+rVV10", "starting_structure": "a calculated one from the Open Quantum Materials Database"}, "ground_state": {"method": "r²SCAN+rVV10", "program": "dft", "energy_above_hull_meV_per_atom": 6, "magnetic_order": "none"}, "notes_on_the_results": {"notes": ["The conductivity would be 14% higher without four-phonon scattering, and 1% lower in the relaxation-time approximation.", "Our own correction for the longest sound waves, which phono3py's mesh samples poorly, gives 15% of the conductivity.", "By the fitted force constants, the lowest optical mode at Γ is 57 cm⁻¹, moving the atoms mostly perpendicular to c, with 47% of its kinetic energy on As, 35% on Cd and 10% on Ge; and the lowest mode of the waves that double the cell, at q = (1/2, 1/2, 0), is 44 cm⁻¹, moving the atoms mostly perpendicular to c, with 50% of its kinetic energy on Cd, 38% on As and 12% on Ge (12% on Ge2).", "A separate calculation of its harmonic spectrum, by frozen waves, found no imaginary mode at its own wavevectors.", "The remaining notes are on the crystal's structure and ground state.", "At its size, the gap in r²SCAN+rVV10 is typically 20 to 40% too narrow, by our tests, and can be under half the real one."]}, "run_times": {"this_property": ["Drawing of randomly displaced supercells: 2 s on 4 vCPUs (AMD EPYC).", "r²SCAN+rVV10 single point, 144 runs: from 8 s (32 atoms, 9 k-points) to 28 s (40 atoms, 16 k-points) on 16 vCPUs (AMD EPYC), summing to 30 min.", "r²SCAN+rVV10 single point, 38 runs (24 atoms): from 15 s (9 k-points) to 25 s (12 k-points) on 4 vCPUs (AMD EPYC), summing to 13 min.", "r²SCAN DFPT permittivity and Born charges with their ground state (8 atoms, 200 k-points, further k-points of its own for the field's response): 5.0 min on 4 vCPUs (Intel Xeon 6975P-C).", "phono3py and FourPhonon, phonon Boltzmann transport with three-phonon scattering and randomly sampled four-phonon processes, after a fit of force constants to given forces (8 atoms, 1,210 three-phonon q-points): 2.1 min on 16 vCPUs (AMD EPYC).", "Together these used 9.8 vCPU-hours."]}}